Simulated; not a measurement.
{"formula": "CsMnPuCl6", "space_group": "P312", "property": "electric field gradients and quadrupole couplings", "method": {"name": "r²SCAN+U (U = 1.7 eV on Mn and 1 eV on Pu)", "program": "our DFT code", "known_error": "In our tests on 74 crystals, none a known magnet or with a U, 83 quadrupole couplings lay typically 10% from the measured ones, but small ones can be far off, and in four salts with nearly degenerate d orbitals Fe's Mössbauer splittings were mostly 1.6 to 3 times too large."}, "notes": ["The gradients are for atoms at rest. Vzz is the tensor's principal value of largest size. A coupling is the size of eQVzz/h, for the isotope's tabulated quadrupole moment Q (Stone, IAEA, INDC(NDS)-0833, 2021).", "Spin–orbit coupling is left out, which can move the gradients at and beside Pu. In our tests it moved some heavy elements' by next to nothing, and Bi's in Bi₂Se₃ by over half.", "The remaining notes are on the crystal's structure and ground state.", "In our tests on five chlorides and bromides, the gap in r²SCAN with a U was up to 1.5 eV too narrow.", "With spin–orbit coupling a gap in r²SCAN+U is usually too narrow, so it needn't be nearer the real one than the gap without.", "r²SCAN+U can choose the wrong magnetic order, or give one to a crystal that really has none."], "caution": "The crystal's structure or ground state is in some doubt; see the notes after the results.", "structure": {"cell": {"a": 6.921, "c": 7.717}, "sites": [["Cs", "1a", 0, 0, 0], ["Mn", "1d", "1/3", "2/3", 0.5], ["Pu", "1f", "2/3", "1/3", 0.5], ["Cl", "6l", 0.0193, 0.3817, 0.6938]], "relaxed_in": "r²SCAN+U (U = 1.7 eV on Mn and 1 eV on Pu)", "starting_structure": "a calculated one from the Alexandria database"}, "values": {"sites": {"Cs": {"Vzz_1e21_V_per_m2": -4.62, "asymmetry": 0.09, "isotope": "133Cs", "quadrupole_coupling_size_MHz": 0.383, "highest_NQR_line_MHz": 0.082}, "Mn": {"Vzz_1e21_V_per_m2": -0.3, "asymmetry": 0.73, "isotope": "55Mn", "quadrupole_coupling_size_MHz": 2.43, "highest_NQR_line_MHz": 0.672}, "Pu": {"Vzz_1e21_V_per_m2": null}, "Cl": {"Vzz_1e21_V_per_m2": -4.83, "asymmetry": 0.55, "isotope": "35Cl", "quadrupole_coupling_size_MHz": 9.53, "highest_NQR_line_MHz": 5.0}}}, "ground_state": {"method": "r²SCAN+U", "program": "our DFT code", "energy_above_hull_meV_per_atom": 31, "magnetic_order": "ferrimagnetic"}, "repeats": [{"of": "a calculation of field gradients", "report": ["Where the record gives no value, any figure that this repeat has for it isn't a value either.", "Electric field gradients at Cl, by VASP in r²SCAN+U, for the crystal at rest. Vzz is the tensor's principal value of largest size, in 10²¹ V/m², and η its asymmetry. C_Q is the size of eQVzz/h, for ³⁵Cl, which has spin 3/2 and Q = −81.7 mb. Every atom is held where it was in our DFT code's calculation of the field gradients.", "Cl: Vzz = −4.50 to −4.05 and η = 0.57 to 0.84, so ³⁵Cl has C_Q = 8.01 to 8.89 MHz and its NQR line at 4.45 to 4.68 MHz.", "Vzz at other sites: Cs −4.69, Mn −0.28, Pu +10.2. Vzz at Pu is unsure, since the f shell may be partly filled, and this calculation can't be relied on for which of its orbitals are filled.", "Spin–orbit coupling is left out, which can move the gradients at and beside Pu.", "VASP can't search for the lowest filling of the d and f orbitals, so it was started from the one that our DFT code found, and kept that.", "In our tests in r²SCAN, gradients of over 10²¹ V/m² differed between the two codes by 2.5% in the median, and by 14% or more at one site in ten.", "The number of sites follows from the structure, which the repeat holds, so it isn't checked."], "run_times": {"this_calculation": ["Our DFT code, r²SCAN+U single point, 4 runs (9 atoms, spin-polarised): from 59 s (3×3×3 k-mesh, light settings) to 2.8 min (36 k-points) on 4 vCPUs (Intel Xeon), summing to 6.7 min.", "Our DFT code, r²SCAN+U single point (9 atoms, 144 k-points, spin-polarised): 54 s on 16 vCPUs (Intel Xeon).", "Our DFT code, r²SCAN+U search for the lowest filling of the orbitals, 2 runs (9 atoms, 12 k-points, spin-polarised, light settings): 32 to 52 s each on 4 vCPUs (Intel Xeon)."]}}], "notes_on_the_results": {"notes": ["In 10²¹ V/m², Vzz comes out as +11.5 (asymmetry 0.33) at Pu. That isn't given as a value, since the f shell may be partly filled, and this calculation can't be relied on for which of its orbitals are filled.", "By Löwdin's projections, Cl's p orbital along the axis of Vzz holds 1.88 electrons, and the two across it 1.81 each on average. These counts move charge from anions to cations, so they compare only between sites with like neighbours, and to about 0.03 electron. In our tests an imbalance of under 0.2 electron followed the gradient poorly.", "The gradients are those of the magnetic state, whose order, uneven filling of the orbitals or slight distortion can give a site a gradient or an asymmetry that the structure's symmetry forbids. Where it makes a site's atoms differ, the largest is given. Vzz runs from −4.83 to −4.32 at Cl. An NQR line leaves out the hyperfine field of that order, which would split it.", "The remaining notes are on the crystal's structure and ground state.", "The ground state's moments on plutonium are the spins alone, without the orbital moments that spin–orbit coupling brings. The real moments on plutonium, and their order, may be quite different, or they may vanish.", "An order of the f orbitals shifts atoms by up to 0.03 Å, which is averaged out in the structure that is given.", "The electrons with a U may settle in several states, and this is the lowest that a search found in this cell."]}, "run_times": {"this_property": ["Our DFT code, r²SCAN+U single point with electric field gradients (9 atoms, 144 k-points, spin-polarised): 62 s on 16 vCPUs (Intel Xeon).", "Our DFT code, r²SCAN+U single point (9 atoms, 144 k-points, spin-polarised): 73 s on 16 vCPUs (Intel Xeon).", "Together these used 36 vCPU-minutes."]}}